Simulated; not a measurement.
{"formula": "K3Pd2O4", "space_group": "Cmcm", "property": "magnetic moments under pressure", "method": {"name": "r²SCAN, from cells of slightly less and more volume with the shape and atoms relaxed, at 0 K", "program": "dft", "known_error": "In our tests of r²SCAN on three strongly magnetic metals, the net moment's fall with pressure was within 12% of the measured one in two of them, but three times too small in YFe₂, and in 29 crystals whose d ln m/d ln V was 1 or more, another meta-GGA found no magnetic order in half, and typically differed by a factor of two in the rest."}, "notes": ["The remaining notes are on the crystal's structure and ground state.", "Without a U, r²SCAN can turn an insulating oxide or halide with moments into a metal.", "r²SCAN can give a metal moments that are too large, or that the real one lacks, and can choose the wrong order."], "caution": "Some of these results are doubtful; see the notes after them.", "values": {"log_moment_slope_with_log_volume": 0.11, "hydrostatic_bulk_modulus_GPa": 42.6}, "structure": {"cell": {"a": 6.128, "b": 9.184, "c": 11.292}, "sites": [["K", "4c", 0, 0.2856, 0.25], ["K", "8f", 0, 0.3533, 0.5675], ["Pd", "4a", 0, 0, 0], ["Pd", "4c", 0, 0.9211, 0.25], ["O", "16h", 0.2121, 0.0848, 0.6145]], "relaxed_in": "r²SCAN", "starting_structure": "a calculated one from the Materials Project"}, "ground_state": {"method": "r²SCAN", "program": "dft", "energy_above_hull_meV_per_atom": 0, "magnetic_order": "ferromagnetic", "kind_of_order_is_decided_in_this_method": false}, "notes_on_the_results": {"notes": ["With 2% less and more volume (steps of 0.02 in ln V), and the shape and atoms relaxed, in the same magnetic order, the pressure changes by +0.90 and −0.81 GPa, which is a bulk modulus of 42.6 GPa. Each 1% of volume changes a by 0.31%, b by 0.45% and c by 0.24%.", "The integral of the spin density's size, which is 0.12 μB per atom, changes by −0.20% when squeezed and by +0.24% when stretched, so d ln m/d ln V is 0.11. The net moment doesn't change.", "Its elastic constants didn't settle whether the structure is mechanically stable, and these results are for it with its symmetry kept.", "The remaining notes are on the crystal's structure and ground state.", "The magnetic order is undecided, since the lowest states are too close to rank with confidence."]}, "run_times": {"this_property": ["r²SCAN relaxation in a fixed cell, 6 runs (18 atoms, 288 k-points, spin-polarised): from 35 s (3 steps) to 2.5 min (5 steps) on 16 vCPUs, summing to 8.0 min."]}}